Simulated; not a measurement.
{"formula": "LiSr3MoO6", "space_group": "C2/c", "property": "Bader charges", "method": {"name": "r²SCAN+U (U = 2.7 eV on Mo), with Bader's analysis of the density", "program": "our DFT code", "known_error": "In our tests on over 100 crystals, our DFT code's and VASP's mean charges of an element differed by 0.01 e in the median, and by about 0.3 e at most, in perchlorates, where our DFT code's match a calculation with all the electrons."}, "notes": ["Sites are numbered by element in the order of the structure's list, and are given only where an element's atoms differ by 0.05 e or more.", "A Bader charge is not an oxidation state: in a salt it's usually smaller, and in an alloy it also counts how the atoms share the space.", "Our own script averages the atoms' charges, and gives any maximum of the density on a bond between two like atoms of a non-metal or metalloid to those atoms.", "The remaining notes are on the crystal's structure and ground state.", "The gap in r²SCAN+U may be too narrow, but a U on Mo or W can also open a gap in a crystal that is really a metal.", "r²SCAN+U can choose the wrong magnetic order, or give one to a crystal that really has none.", "A U can give moments to a compound with one d electron that really has none, as it does the metal SrVO₃, and VO₂, whose ions really pair.", "With a U, an order of the d orbitals can distort a crystal far more than it really does."], "structure": {"cell": {"a": 9.443, "b": 9.795, "c": 6.598, "beta": 93.95}, "sites": [["Li", "4e", 0, 0.7389, 0.25], ["Sr", "4e", 0, 0.3945, 0.25], ["Sr", "8f", 0.1748, 0.0699, 0.3941], ["Mo", "4c", 0.25, 0.25, 0], ["O", "8f", 0.0654, 0.1526, 0.0398], ["O", "8f", 0.1363, 0.4164, 0.9124], ["O", "8f", 0.2388, 0.1889, 0.7237]], "relaxed_in": "r²SCAN+U (U = 2.7 eV on Mo)", "starting_structure": "a guess, made by putting other elements into another crystal's structure, and relaxing or resizing it with learned potentials"}, "values": {"mean_charges_e": {"Li": 0.91, "Sr": 1.59, "Mo": 2.58, "O": -1.38}, "charges_of_unlike_sites_e": {"O1": -1.4, "O2": -1.4, "O3": -1.33}, "mean_basin_volumes_Å3": {"Li": 3.5, "Sr": 16.4, "Mo": 9.1, "O": 15.1}}, "ground_state": {"method": "r²SCAN+U", "program": "our DFT code", "energy_above_hull_meV_per_atom": 0, "magnetic_order": "ferromagnetic"}, "notes_on_the_results": {"notes": ["The remaining notes are on the crystal's structure and ground state.", "The crystal's relaxation began in space group R-3c with 22 atoms in the primitive cell, and didn't keep that symmetry."]}, "run_times": {"this_property": ["Our DFT code, r²SCAN+U single point with Bader charges (22 atoms, 128 k-points, spin-polarised): 52 s on 16 vCPUs (Intel Xeon)."]}}